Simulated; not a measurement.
{"formula": "Ba3(BO3)Br3", "space_group": "P-1", "property": "refractive index and optical absorption", "method": {"name": "r²SCAN+rVV10 by independent particles, moved to HSE06's gap, without excitons, local fields, phonons or spin–orbit coupling", "program": "dft", "known_error": "In our tests on 54 crystals with direct gaps over 1.2 eV, it missed the refractive index measured below the gap by 3% on average, while Abbe numbers were about a quarter too high, and absorption near the edge was often only half the measured."}, "notes": ["The remaining notes are on the crystal's structure and ground state.", "The gap in r²SCAN+rVV10 is typically 20 to 30% too narrow, by our tests."], "structure": {"cell": {"a": 9.222, "b": 9.263, "c": 12.924, "alpha": 92.62, "beta": 98.49, "gamma": 116.28}, "sites": [["Ba", "2i", 0.1195, 0.9732, 0.7498], ["Ba", "2i", 0.1398, 0.5044, 0.3936], ["Ba", "2i", 0.2218, 0.4504, 0.0757], ["Ba", "2i", 0.2547, 0.0741, 0.4791], ["Ba", "2i", 0.3271, 0.4882, 0.7343], ["Ba", "2i", 0.3412, 0.0141, 0.1432], ["B", "2i", 0.0766, 0.2566, 0.5515], ["B", "2i", 0.2368, 0.2408, 0.2418], ["O", "2i", 0.0159, 0.1771, 0.4503], ["O", "2i", 0.0774, 0.4032, 0.5768], ["O", "2i", 0.132, 0.311, 0.2395], ["O", "2i", 0.1488, 0.1947, 0.6267], ["O", "2i", 0.1975, 0.094, 0.2806], ["O", "2i", 0.3709, 0.3075, 0.1929], ["Br", "1a", 0, 0, 0], ["Br", "1h", 0.5, 0.5, 0.5], ["Br", "2i", 0.0235, 0.6545, 0.1608], ["Br", "2i", 0.2821, 0.7821, 0.9117], ["Br", "2i", 0.3636, 0.8113, 0.6083], ["Br", "2i", 0.3861, 0.2894, 0.9298], ["Br", "2i", 0.4493, 0.7624, 0.2907]], "relaxed_in": "r²SCAN+rVV10", "starting_structure": "a calculated one from the Materials Project"}, "values": {"refractive_index_at_long_wavelengths": 1.81, "electronic_permittivity": 3.26, "refractive_index_at_589_nm": 1.83, "refractive_index_at_589_nm_by_polarisation": {"at 54° from b": 1.83, "at 14° from a": 1.83, "at 31° from c": 1.84}, "birefringence_at_long_wavelengths": 0.015, "birefringence_at_589_nm": 0.016, "abbe_number": 41, "onset_of_direct_absorption_at_1_per_μm_eV": 6.0, "onset_above_band_gap_eV": 0.5, "onset_of_direct_absorption_at_10_per_μm_eV": 6.49, "direct_absorption_at_589_nm_per_μm": 0, "efficiency_of_an_ideal_solar_cell_0.5_μm_thick_by_direct_absorption_percent": 0.0}, "ground_state": {"method": "r²SCAN+rVV10", "program": "dft", "energy_above_hull_meV_per_atom": 0, "magnetic_order": "none"}, "notes_on_the_results": {"notes": ["Every transition is moved up by 0.97 eV, which makes the least direct gap 5.54 eV, as in HSE06. The band gap in HSE06 is 5.50 eV, and without phonons nothing is absorbed between the two.", "The transition across r²SCAN+rVV10's least direct gap, at Γ, is forbidden or nearly so: its Kane energy 2|p|²/m is under 0.01 eV. The first transition at that point whose mean Kane energy is 1 eV or more lies 0.48 eV higher.", "Direct absorption that is under 1 per μm, but can still matter in a thick piece, begins at the least direct gap of 5.54 eV.", "Some polarisation reaches 1 per μm at 5.94 eV, and at 6.09 eV all of them do, a spread of 0.15 eV. The first polarisation lies at 38° from a and the last at 42° from a, 63° apart.", "Up to 13 eV, the mean ε₂, smoothed by 0.1 eV, has a peak of 5.1 at 8.4 eV.", "The onsets share the error of HSE06's gap. In our tests on crystals other than halides to which it gave 4 to 6 eV, HSE06 missed 14 measured band gaps by 0.4 eV on average, nearly always too narrow, and 28 edges of absorption by as much, either way."]}, "run_times": {"this_property": ["HSE06 single point with band energies (40 atoms, 6 k-points, bands at 6 k-points): 41 s on 32 vCPUs (AMD EPYC).", "r²SCAN+rVV10 single point with independent-particle optics (40 atoms, 18 k-points, 381 bands, k·p interpolation between the k-points): 2.8 min on 16 vCPUs (Intel Xeon).", "r²SCAN+rVV10 single point with independent-particle optics (40 atoms, 18 k-points, 1 k-point for the optics, 160 empty bands): 52 s on 16 vCPUs (AMD EPYC).", "Together these used 81 vCPU-minutes."]}}